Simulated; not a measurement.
{"formula": "Ag2Al2Te3Se", "space_group": "C2", "property": "point defect", "of": {"defect": "Ag vacancy"}, "method": {"name": "HSE06 supercell at one k-point, with the atoms held where r²SCAN+rVV10 left them after a search in PBEsol, and corrected for its size", "program": "VASP 6.6.1, with our DFT code for the band gap and the permittivities, and pydefect 0.10.1 for the correction", "known_error": "This sort of defect wasn't checked systematically, but donors' levels deeper than 0.1 eV were 0.3 eV from measured ones on average, and anion vacancies' 0.5 eV."}, "notes": ["Charges from +1 to −1 were calculated, in a supercell of 48 atoms whose images lie 11.6 Å apart. There, at one mean-value k-point, away from Γ, VASP relaxed six defect structures with PBEsol, and then, with r²SCAN+rVV10, the best at each charge that the defect held. A relaxation stops, often at its first step in the second functional, once it is predicted to gain under 4 meV more in the first or 8 meV in the second, and that gain is counted. One that runs out of steps may have up to 50 meV left. The size correction (after Kumagai and Oba) uses a static permittivity of 9.1 to 9.4 by axis.", "A shallow level's depth isn't the hybrid's own, since the model takes its mass and permittivity from the study in r²SCAN.", "The remaining notes are on the crystal's structure and ground state.", "r²SCAN+rVV10 puts Cu's and Ag's filled d levels too high, so such a compound's gap is typically 0.6 to 1.1 eV too narrow, and can close.", "With spin–orbit coupling a gap in r²SCAN+rVV10 is usually too narrow, so it needn't be nearer the real one than the gap without."], "caution": "Some of these results are doubtful; see the notes after them.", "values": {"host_band_gap_eV": 2.07, "stable_charges": [0, -1], "transition_levels": [{"charges": "0/-1", "above_valence_band_eV": 0.06, "below_conduction_band_eV": 2.0, "kind": "shallow acceptor"}]}, "structure": {"cell": {"a": 13.175, "b": 6.289, "c": 6.218, "beta": 117.11}, "sites": [["Ag", "4c", 0.1188, 0, 0.8582], ["Al", "4c", 0.1205, 0.4774, 0.3822], ["Te", "2a", 0, 0.7102, 0], ["Te", "4c", 0.25, 0.7346, 0.7307], ["Se", "2b", 0, 0.27, 0.5]], "relaxed_in": "r²SCAN+rVV10", "starting_structure": "a calculated one from the Open Quantum Materials Database"}, "ground_state": {"method": "r²SCAN+rVV10", "program": "our DFT code", "energy_above_hull_meV_per_atom": 15, "magnetic_order": "none"}, "notes_on_the_results": {"notes": ["VASP then ran HSE06 on two of the defect's structures and on the perfect cell, with the atoms held. Those are the states that were stable in r²SCAN or might become so, and the hybrid hasn't tested any other charge. The valence-band top is the perfect cell's highest level, moved by r²SCAN's step from its k-point to the true top, and the gap of 2.1 eV is HSE06's by our DFT code. These values leave out spin–orbit coupling, which narrows the ground state's gap by 0.13 eV.", "As the Fermi level rises through the gap, the defect's charge goes from 0 to −1. (0/−1) is shallow: no deeper state of its hole was found, and a hydrogen-like model with a calculated band mass of 0.41 free-electron masses binds it by roughly 0.064 eV. No positive state was found to be stable in the gap.", "Counting from the valence-band top, the study from r²SCAN+rVV10's energies, in the same gap, has (0/−1) shallow, about 0.064 eV from the valence-band top by a hydrogen-like model.", "At a charge of −1, its nearest Se (at first 2.67 Å away) moves about 0.1 Å inwards, and its 3 nearest Te (at first 2.77 to 2.79 Å away) move about 0.2 Å inwards.", "In HSE06 some of the charge is in a band at a charge of 0, so that state is left out.", "These further numbers aren't settled. A state at a charge of 0 isn't counted, since some of the charge is in a band. If it is counted, then by HSE06's own states, at 0 and −1, (0/−1) lies 0.07 eV above the valence-band top. The energy of so spread a hole depends on the cell. At its one k-point, the perfect crystal's highest filled level lies 0.19 eV below the valence-band top, and the hole gains up to 0.10 eV by exchange with itself."]}, "run_times": {"this_property": ["Our DFT code, r²SCAN single point, 2 runs (8 atoms): 12 s (48 k-points) and 15 s (180 k-points) on 4 vCPUs (AMD EPYC).", "Our DFT code, r²SCAN single point with band energies, 3 runs (8 atoms): from 7 s (48 k-points, bands at 5 k-points) to 23 s (75 k-points, bands at 4 k-points) on 4 vCPUs, summing to 46 s.", "Our DFT code, HSE06 single point with band energies (8 atoms, 50 k-points, bands at 3 k-points): 1.7 min on 16 vCPUs (AMD EPYC).", "Our DFT code, r²SCAN DFPT Γ-point phonons, permittivity and Born charges with their ground state (8 atoms, 72 k-points, 6×6×6 k-mesh for the density and further k-points of its own for the field's response): 6 s on one H100 GPU.", "pydefect, finite-size charge corrections, 6 runs: 2 to 3 s each on 4 vCPUs (AMD EPYC), summing to 13 s.", "Its runs, timed or not, include those on the perfect crystal, and the semilocal search for the defect's structures."]}}